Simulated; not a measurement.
{"formula": "ZnCr2O7", "space_group": "P2_1", "property": "band gap", "method": {"name": "HSE06, without phonons or spin–orbit coupling, but for the values that name the coupling", "program": "dft", "known_error": "We have no test on chromates, and in our tests on 35 oxides of other early transition metals with wide gaps, HSE06 lay 1.0 eV above the measured edge of absorption on average."}, "notes": ["The chromate ion also absorbs light below this gap, by an excitation within the ion, so the gap is no edge of absorption.", "HSE06's band edges were sought on its k-mesh, at points where the ground state's bands lie at or near their edges, and where its own levels pointed to a narrower gap. So a place that symmetry doesn't fix is usually taken from those bands, and is only rough.", "Coordinates of k are in the reciprocal axes of the conventional cell."], "caution": "The crystal's structure or ground state is in some doubt; see the notes after the results.", "structure": {"cell": {"a": 6.344, "b": 8.039, "c": 6.43, "beta": 102.32}, "sites": [["Zn", "2a", -0.0373, 0, 0.3505], ["Cr", "2a", 0.0721, 0.9154, 0.8497], ["Cr", "2a", 0.4414, 0.9986, 0.2565], ["O", "2a", 0.0547, 0.7337, 0.7392], ["O", "2a", 0.0014, 0.0565, 0.668], ["O", "2a", 0.0742, 0.4267, -0.0243], ["O", "2a", 0.2636, 0.9302, 0.3863], ["O", "2a", 0.3234, 0.4094, 0.6625], ["O", "2a", 0.3353, 0.9484, 0.9877], ["O", "2a", 0.4612, 0.1923, 0.2747]], "relaxed_in": "r²SCAN", "starting_structure": "a calculated one from the Alexandria database"}, "values": {"band_gap_eV": 3.74, "gap_type": "indirect", "valence_top_at": "near k = (0.49, 0, −0.26)", "conduction_bottom_at": "zone-boundary point k = (0, 0, 0.5)", "least_direct_gap_eV": 3.84, "least_direct_gap_at": "near k = (0.43, 0.02, 0.17)", "band_gap_with_spin_orbit_eV": 3.73}, "ground_state": {"method": "r²SCAN", "program": "dft", "energy_above_hull_meV_per_atom": 49, "band_gap_eV": 2.53, "magnetic_order": "none"}, "notes_on_the_results": {"notes": ["The gap with spin–orbit coupling is HSE06's, less the 0.01 eV that the coupling takes from the gap in r²SCAN on this structure.", "The remaining notes are on the crystal's structure and ground state.", "The crystal's relaxation moved far from the starting structure."]}, "run_times": {"this_property": ["HSE06 single point with band energies (20 atoms, 45 k-points, bands at 9 k-points): 1.7 min on 16 vCPUs (Intel Xeon).", "r²SCAN+SOC single point with band energies (20 atoms, 36 k-points, with a search for the band edges over many further k-points): 74 s on 16 vCPUs (AMD EPYC).", "Together these used 46 vCPU-minutes.", "Of these, the runs added for a study of the band edges with spin–orbit coupling (methods run: r²SCAN+SOC) used 20 vCPU-minutes.", "A calculation may also rest on runs that weren't added for it."]}}